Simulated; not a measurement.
{"formula": "CaV2O6", "space_group": "C2/m", "property": "relaxed structure and ground state", "method": {"name": "HSEsol", "program": "dft", "in_general": "The crystal is relaxed with density functional theory in a plane-wave PAW code, using HSEsol, a hybrid of PBEsol with a quarter of exact exchange at short range, with spin. DFT starts from a learned potential's guess (PET-MAD or PET-OMat) where that lies near the starting structure, and from the starting structure too where the guess goes far. A few collinear magnetic orders are tried wherever a moment survives, and the relaxation keeps the starting symmetry unless such an order lowers it. All this is at 0 K, for perfectly ordered crystals, without zero-point energy, spin–orbit coupling, a Hubbard U or long-range dispersion forces. Here r²SCAN relaxes each crystal first and searches its magnetic orders. HSEsol then relaxes it again on a coarser k-mesh, and its energy is corrected to the usual mesh by the change that r²SCAN shows between the two. In HSE06, where we tested it, that leaves an error of about 2 meV per atom in an insulator, and up to 20 in a metal. Where both functionals give a crystal no moments and a gap of over 0.15 eV, and r²SCAN shows that the coarser mesh displaces its structure, that is corrected in the same way.", "caveats": ["HSEsol keeps HSE06's screening length, which HSE06's authors chose partly by its agreement with 13 solids' measured band gaps, and this crystal may have been among them."]}, "structure": {"cell": {"a": 10.399, "b": 3.606, "c": 7.086, "beta": 102.05}, "sites": [["Ca", "2a", 0, 0, 0], ["V", "4i", 0.2465, 0, 0.6743], ["O", "4i", 0.1122, 0, 0.7501], ["O", "4i", 0.2405, 0, 0.3964], ["O", "4i", 0.3723, 0, 0.8614]], "relaxed_in": "HSEsol", "starting_structure": "a calculated one from the Materials Project", "before_relaxation": {"space_group": "C2/m", "cell": {"a": 10.053, "b": 3.643, "c": 7.138, "beta": 104.05}, "sites": [["Ca", "2a", 0, 0, 0], ["V", "4i", 0.2327, 0, 0.6695], ["O", "4i", 0.0832, 0, 0.723], ["O", "4i", 0.2498, 0, 0.3978], ["O", "4i", 0.3567, 0, 0.8769]]}}, "values": {"volume_Å3_per_atom": 14.44, "density_g_per_cm3": 3.04, "formation_energy_eV_per_atom": -2.739, "band_gap_eV": 4.66, "least_direct_gap_eV": 4.7, "magnetic_order": "none"}, "notes_on_the_results": {"notes": ["Relaxed CaV₂O₆: space group C2/m, 9 atoms in the primitive cell, 14.44 Å³ per atom, 3.04 g/cm³", "Neighbours: Ca has 6 O (2 at 2.32 and 4 at 2.33 Å) [CaO₆ octahedron, angles 79 to 101°]. V has 5 O (2 at 1.60 to 1.66 and 3 at 1.88 to 1.96 Å, the nearest two 109° apart). O1 has 1 V at 1.60 Å and 1 Ca at 2.32 Å. O2 has 3 V (2 at 1.88 and 1 at 1.96 Å). O3 has 1 V at 1.66 Å and 2 Ca at 2.33 Å. The shortest V–V distance is 3.07 Å, Ca–V 3.60 Å and Ca–Ca 3.61 Å.", "DFT ends in this structure both from the starting structure and from a learned potential's guess.", "Formation energy: −2.739 eV per atom, from fcc Ca (space group Fm-3m), bcc V (space group Im-3m, ferromagnetic in the lowest state that our search found in HSEsol, unlike the real metal) and O₂ molecules.", "Magnetism: no moments.", "r²SCAN had relaxed the crystal to 14.17 Å³ per atom.", "Band gap (HSEsol): 4.66 eV, indirect, from the zone-boundary point k = (0, 0, 0.5) to the zone-boundary point k = (0.5, 0.5, 0). The least direct gap is 4.70 eV, at the zone-boundary point k = (1, 0, 0). On this structure r²SCAN's gap is 3.37 eV, from the zone-boundary point k = (1, 0, 0) to the zone-boundary point k = (0.5, 0.5, 0), and its least direct gap is 3.42 eV. Here k is in the reciprocal axes of the conventional cell."]}, "run_times": {"this_calculation": ["r²SCAN single point, 5 runs (9 atoms): from 3 s (30 k-points) to 13 s (300 k-points) on 4 vCPUs, summing to 36 s.", "r²SCAN relaxation, 3 runs (9 atoms): from 4 s (100 k-points, 2 steps) to 15 s (80 k-points, 9 steps) on 4 vCPUs, summing to 32 s.", "HSEsol relaxation (9 atoms, 30 k-points, 9 steps): 3.0 min on 16 vCPUs (Intel Xeon).", "r²SCAN single point with band energies, 2 runs (9 atoms, 80 k-points): 8 s (bands at 142 k-points) and 16 s (bands at 43 k-points) on 4 vCPUs.", "HSEsol single point with band energies (9 atoms, 45 k-points, bands at 5 k-points): 63 s on 16 vCPUs (Intel Xeon).", "Together these used 71 vCPU-minutes."]}}